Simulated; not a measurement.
{"formula": "TiCoNiRh", "space_group": "Pmmm", "property": "optical response and colour of a metal", "method": {"name": "r²SCAN", "program": "dft", "known_error": "In our tests on 21 metals, its reflectance near 633 nm missed the measured one by 4 percentage points in the median, but by 19 to 28 in copper, TiN and AuAl₂, and in an earlier test by 38 in VN."}, "notes": ["The spectrum is that of independent particles, without local fields or spin–orbit coupling. The free electrons' damping isn't calculated, but taken as 0.1 eV. The transitions between bands are smeared by 0.1 eV, and their lifetimes, which would smooth peaks and dips, are left out.", "A reflectance is a flat surface's at normal incidence, and the colour is that of its mirror reflection in daylight. They and ε are means over polarisations. The film is free-standing and has that mean ε, and the sunlight is AM1.5G. The sphere is far smaller than the wavelength, and a value for a range is a mean over photon energy.", "These are the figures of the magnetic order that is given, and can change much with that order. The plasma energy and colour can be far off if the moments are false.", "The lowest plasmon is taken as the first energy at which ε₁ rises through zero with an ε₂ under 2, or under 5 if that zero is sharp. The strongest peak of energy loss can lie far higher. Over 8 eV ε₁ often grazes zero, so the plasmon can be many eV wide, and another zero could have counted. Its energy hasn't been tested against measurement.", "The remaining notes are on the crystal's structure and ground state.", "r²SCAN puts the magnetic metals Cr, Fe and Co too low in energy beside many of their compounds, so one that has been made can seem unstable, most of all where that element is among its competing phases.", "r²SCAN can give a metal moments that are too large, or that the real one lacks, and can choose the wrong order."], "structure": {"cell": {"a": 3.722, "b": 3.634, "c": 3.699}, "sites": [["Ti", "1a", 0, 0, 0], ["Co", "1d", 0.5, 0, 0.5], ["Ni", "1g", 0, 0.5, 0.5], ["Rh", "1f", 0.5, 0.5, 0]], "relaxed_in": "r²SCAN", "starting_structure": "a calculated one from the Alexandria database"}, "values": {"unscreened_plasma_energy_of_free_electrons_eV": 4.34, "least_unscreened_plasma_energy_over_polarisations_eV": 4.06, "polarisation_of_plasmon_and_onset": "along c", "lowest_plasmon_eV": 10.5, "interband_onset_eV": null, "reflectance_percent": {"450 nm": 67, "550 nm": 66, "633 nm": 65, "650 nm": 65}, "permittivity_at_633_nm": {"ε1": 9.9, "ε2": 51}, "interband_ε2": {"0.5 eV": 30, "0.75 eV": 22, "1 eV": 23, "1.25 eV": 25, "1.5 eV": 35, "2 eV": 50, "3 eV": 25, "5 eV": 8.1}, "colour_CIELAB": {"L*": 85, "a*": -1, "b*": -1, "C*": 1}, "sunlight_absorbed_by_an_opaque_piece_percent": 38, "daylight_through_a_10_nm_film_percent": 8, "width_of_hyperbolic_range_eV": 0.0, "absorption_of_a_small_sphere_in_water_um2_per_um3": {"400 to 700 nm": 7.0, "700 to 1350 nm": 2.4}, "mean_interband_ε2_from_800_to_2500_nm": 26}, "ground_state": {"method": "r²SCAN", "program": "dft", "energy_above_hull_meV_per_atom": 43, "magnetic_order": "ferromagnetic"}, "notes_on_the_results": {"notes": ["The free electrons' plasma energy is 4.34 eV (4.1 along a, 4.4 along b and 4.5 along c). The plasmon is given for light polarised along c, where the crystal conducts best. That polarisation's ε₁ first rises through zero at 0.73 eV, but with an ε₂ of 27 that is too damped to count as a plasmon. The lowest zero that is sharp, or has little loss, is the plasmon at 10.50 eV.", "Up to 8 eV, the mean ε₂ of the transitions between bands has a local peak of 52 at 1.9 eV. For light polarised along c, the ε₂ of the transitions between bands is already over 1 at 0.3 eV, the lowest energy that is looked at, so no onset is given. A clear window, in which it stays under 1 just above the plasmon, is looked for only where the plasmon lies under 5 eV.", "At 633 nm, depending on the polarisation, it reflects 66% along a, 64% along b and 66% along c, a contrast of 3 points by the unrounded values.", "The absorption of a small sphere of it in water has no strong, clear peak between 0.5 and 5 eV, but rises to 62 μm² per μm³ by 5 eV. The sphere's plasmon needs ε₁ near −3.5 and a small ε₂.", "From 0.66 eV to 0.77 eV, ε₁ is negative for one polarisation and positive for another, and that is the widest of several such stretches. But to count as hyperbolic it has to be larger in size than ε₂ in both, and no such range is 0.05 eV wide. Within that stretch it comes nearest at 0.72 eV, where ε is 5.9 + 25i along a, −6.6 + 30i along b and −0.54 + 27i along c."]}, "run_times": {"this_property": ["r²SCAN single point with independent-particle optics (4 atoms, 4,056 k-points, 2,028-point k-mesh for the optics, 70 bands, k·p interpolation between the k-points, spin-polarised): 61 s on 16 vCPUs (AMD EPYC)."]}}